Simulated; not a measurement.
{"formula": "BaY2O4", "space_group": "Pnma", "property": "core-level shift in X-ray photoemission", "of": {"line": "O 1s", "reference": "IrO₂, in space group 136"}, "method": {"name": "r²SCAN without spin–orbit coupling, with a core electron taken out of one atom in a supercell of 84 atoms, and the valence electrons relaxed (ΔSCF). Our own script subtracts the reference crystal's result", "program": "VASP 6.6.1, with our DFT code and pydefect 0.10.1 for a charged supercell's images", "known_error": "In our tests on 16 lines of oxides with a gap, 11 shifts were 0.4 to 1.5 eV above the measured ones, by 1.1 on average, and the others, which were Ti's and those of the narrow-gap Bi₂O₂Se, were up to 0.8 below them."}, "notes": ["The hole leaves the supercell charged. The screening part includes a correction of +0.46 eV for its periodic images, with the electrons' permittivity of 4.0 to 4.1 that our DFT code gives in r²SCAN.", "Counted from the valence band's top, as the known error's measurements of such crystals are too, a shift tells as much of that top as of the atom's charge. Counted from the Fermi level, as most spectra are, the line would lie higher by up to that top's real distance from the conduction band. The top is r²SCAN's, whose error differs between kinds of state, so a small shift between two crystals with unlike tops may be the functional's.", "The sites of O are numbered as the structure lists them, and a value without a site is the mean over its atoms.", "A positive shift is a higher binding energy than the reference's. The initial-state part is from the level's depth in the ground state, and the screening part is positive where the hole is screened less well than in the reference. Satellites, vibrations and surfaces are left out.", "The level's depth is from the crystal's own cell, and the screening part from two runs of the supercell with the same settings, with the hole and without. There the hole's atom is a species of its own, and the others may have softer PAW files.", "The reference was calculated at its measured structure.", "The remaining notes are on the crystal's structure and ground state.", "The gap in r²SCAN is typically 20 to 30% too narrow, by our tests."], "caution": "The crystal's structure or ground state is in some doubt; see the notes after the results.", "values": {"binding_energy_from_the_valence_band_top_eV": 527.37, "binding_energy_shift_eV": -2.63, "initial_state_part_eV": -4.14, "screening_part_eV": 1.51, "binding_energy_from_the_valence_band_top_by_site_eV": {"O1": 527.34, "O2": 527.52, "O3": 527.29, "O4": 527.33}, "binding_energy_shift_by_site_eV": {"O1": -2.66, "O2": -2.48, "O3": -2.71, "O4": -2.67}, "initial_state_part_by_site_eV": {"O1": -4.18, "O2": -3.96, "O3": -4.21, "O4": -4.21}, "screening_part_by_site_eV": {"O1": 1.52, "O2": 1.48, "O3": 1.49, "O4": 1.54}, "counted_from": "the valence band's top", "reference_counted_from": "the Fermi level"}, "structure": {"cell": {"a": 10.412, "b": 3.455, "c": 12.127}, "sites": [["Ba", "4c", 0.2468, 0.25, 0.1491], ["Y", "4c", 0.0735, 0.25, 0.3889], ["Y", "4c", 0.078, 0.25, 0.8911], ["O", "4c", 0.0709, 0.25, 0.5742], ["O", "4c", 0.2906, 0.25, 0.8405], ["O", "4c", 0.384, 0.25, 0.5183], ["O", "4c", 0.4813, 0.25, 0.283]], "relaxed_in": "r²SCAN", "starting_structure": "a calculated one from the Materials Project"}, "ground_state": {"method": "r²SCAN", "program": "our DFT code", "energy_above_hull_meV_per_atom": 0, "magnetic_order": "none"}, "notes_on_the_results": {"notes": ["The remaining notes are on the crystal's structure and ground state.", "Learned potentials relaxed some other structures of this formula and put them higher, and DFT didn't calculate them, so one may still be lower."]}, "run_times": {"this_property": ["Our DFT code, r²SCAN DFPT permittivity and Born charges with their ground state (28 atoms, 24 k-points, 24-point k-mesh for the density and further k-points of its own for the field's response): 86 s on 4 vCPUs (Intel Xeon 6975P-C).", "pydefect, image-charge correction: 2 s on 4 vCPUs (AMD EPYC).", "Its runs, timed or not, include those on its reference."]}}